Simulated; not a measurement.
{"formula": "Y2HfFe9", "space_group": "R-3m", "property": "plasma frequency and Fermi velocity", "method": {"name": "r²SCAN", "program": "The DFT code and BoltzTraP2 26.3.1", "known_error": "In our tests on 28 metals, its plasma frequencies missed the measured ones by 13% in the median and were mostly too high, most of all in the magnets Fe and FeSn, at 1.7 and 2.6 times the measured."}, "notes": ["BoltzTraP2 interpolated the bands from 290 irreducible k-points. The sums over the Fermi surface are at 300 K, without spin–orbit coupling. The plasma frequency is Drude's, unscreened. All electrons are taken to have one mean free path λ, which isn't calculated. Correlations that make electrons heavier are left out.", "These are the figures of the magnetic order that is given, and can change much with that order.", "The remaining notes are on the crystal's structure and ground state.", "r²SCAN puts the magnetic metals Cr, Fe and Co too low in energy beside many of their compounds, so one that has been made can seem unstable, most of all where that element is among its competing phases.", "r²SCAN can give a metal moments that are too large, or that the real one lacks, and can choose the wrong order."], "structure": {"cell": {"a": 5.074, "c": 24.423}, "sites": [["Y", "6c", 0, 0, 0.1414], ["Hf", "3a", 0, 0, 0], ["Fe", "3b", 0, 0, 0.5], ["Fe", "6c", 0, 0, 0.3327], ["Fe", "18h", 0.166, 0.834, 0.413]], "relaxed_in": "r²SCAN", "starting_structure": "a guess, made by putting other elements into a known structure and scaling its cell"}, "values": {"plasma_frequency_eV": 2.9, "rms_fermi_velocity_1e5_m_per_s": 2.82, "resistivity_times_mean_free_path_1e-16_ohm_m2": 20.3, "lowest_plasma_frequency_eV": 2.4, "highest_plasma_frequency_eV": 3.11, "resistivity_times_mean_free_path_along_best_axis_1e-16_ohm_m2": 18.1, "resistivity_times_mean_free_path_along_worst_axis_1e-16_ohm_m2": 26.7, "spin_polarisation_of_current_percent": 39}, "ground_state": {"method": "r²SCAN", "program": "dft", "energy_above_hull_meV_per_atom": 95, "magnetic_order": "ferrimagnetic"}, "notes_on_the_results": {"notes": ["The plasma frequency is 3.11 eV in the ab plane and 2.40 along c, with a root mean square of 2.90.", "The resistivity times λ is 18.1 × 10⁻¹⁶ Ω m² in the ab plane and 26.7 along c, with a harmonic mean of 20.3.", "The mean plasma frequency is 2.41 eV for the majority spin and 1.60 eV for the minority spin, which add in squares. In these sums the two spins have 0.14 and 0.46 states per eV and atom, with root-mean-square velocities of 4.84 and 1.79 × 10⁵ m/s. With one relaxation time, the current's spin polarisation is 39%, in favour of the majority spin."]}, "run_times": {"this_property": ["r²SCAN single point with band energies, 5 runs (12 atoms, 500 k-points, spin-polarised): from 19 s (bands at 58 k-points) to 47 s (bands at 320 k-points) on 16 vCPUs (AMD EPYC), summing to 2.8 min.", "BoltzTraP2, band interpolation and Boltzmann transport, 3 runs (12 atoms, 17 bands): from 7 s (132 irreducible k-points) to 11 s (290 irreducible k-points) on 4 vCPUs (Intel Xeon), summing to 27 s.", "Together these used 46 vCPU-minutes."]}}